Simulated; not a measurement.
{"formula": "Pd6GeBi", "space_group": "P4/mmm", "property": "optical response and colour of a metal", "method": {"name": "r²SCAN", "program": "dft", "known_error": "In our tests on 21 metals, its reflectance near 633 nm missed the measured one by 4 percentage points in the median, but by 19 to 28 in copper, TiN and AuAl₂, and in an earlier test by 38 in VN."}, "notes": ["The spectrum is that of independent particles, without local fields or spin–orbit coupling. The free electrons' damping isn't calculated, but taken as 0.1 eV. The transitions between bands are smeared by 0.1 eV, and their lifetimes, which would smooth peaks and dips, are left out.", "A reflectance is a flat surface's at normal incidence, and the colour is that of its mirror reflection in daylight. They and ε are means over polarisations. The film is free-standing and has that mean ε, and the sunlight is AM1.5G. The sphere is far smaller than the wavelength, and a value for a range is a mean over photon energy.", "The lowest plasmon is taken as the first energy at which ε₁ rises through zero with an ε₂ under 2, or under 5 if that zero is sharp. The strongest peak of energy loss can lie far higher. Over 8 eV ε₁ often grazes zero, so the plasmon can be many eV wide, and another zero could have counted. Its energy hasn't been tested against measurement."], "structure": {"cell": {"a": 4.029, "c": 7.905}, "sites": [["Pd", "1a", 0, 0, 0], ["Pd", "1b", 0, 0, 0.5], ["Pd", "4i", 0, 0.5, 0.2319], ["Ge", "1c", 0.5, 0.5, 0], ["Bi", "1d", 0.5, 0.5, 0.5]], "relaxed_in": "r²SCAN", "starting_structure": "a calculated one from the Alexandria database"}, "values": {"unscreened_plasma_energy_of_free_electrons_eV": 3.53, "least_unscreened_plasma_energy_over_polarisations_eV": 3.28, "polarisation_of_plasmon_and_onset": "across c", "lowest_plasmon_eV": 14.11, "interband_onset_eV": null, "reflectance_percent": {"450 nm": 66, "550 nm": 67, "633 nm": 67, "650 nm": 67}, "permittivity_at_633_nm": {"ε1": -7.6, "ε2": 40}, "interband_ε2": {"0.5 eV": 34, "0.75 eV": 26, "1 eV": 29, "1.25 eV": 34, "1.5 eV": 45, "2 eV": 37, "3 eV": 13, "5 eV": 7.4}, "plasmonic_quality_−ε1/ε2_at_633_nm": 0.19, "colour_CIELAB": {"L*": 85, "a*": 0, "b*": 1, "C*": 1}, "sunlight_absorbed_by_an_opaque_piece_percent": 37, "daylight_through_a_10_nm_film_percent": 13, "width_of_hyperbolic_range_eV": 0.0, "absorption_of_a_small_sphere_in_water_um2_per_um3": {"400 to 700 nm": 11, "700 to 1350 nm": 2.7}, "mean_interband_ε2_from_800_to_2500_nm": 33}, "ground_state": {"method": "r²SCAN", "program": "dft", "energy_above_hull_meV_per_atom": 61, "magnetic_order": "none"}, "notes_on_the_results": {"notes": ["The free electrons' plasma energy is 3.53 eV (3.6 across c and 3.3 along c). The plasmon is given for light polarised across c, where the crystal conducts best. That polarisation's ε₁ first rises through zero at 0.61 eV, but with an ε₂ of 40 that is too damped to count as a plasmon. The lowest zero that is sharp, or has little loss, is the plasmon at 14.11 eV.", "Up to 8 eV, the mean ε₂ of the transitions between bands has a local peak of 49 at 1.7 eV. For light polarised across c, the ε₂ of the transitions between bands is already over 1 at 0.3 eV, the lowest energy that is looked at, so no onset is given. A clear window, in which it stays under 1 just above the plasmon, is looked for only where the plasmon lies under 5 eV.", "At 633 nm, depending on the polarisation, it reflects 66% across c and 69% along c, a contrast of 3 points.", "The absorption of a small sphere of it in water has no strong, clear peak between 0.5 and 5 eV, but rises to 64 μm² per μm³ by 5 eV. The sphere's plasmon needs ε₁ near −3.5 and a small ε₂.", "From 7.63 eV to 7.75 eV, ε₁ is negative for one polarisation and positive for another, and that is the widest of several such stretches. But to count as hyperbolic it has to be larger in size than ε₂ in both, and no such range is 0.05 eV wide. Within that stretch it comes nearest at 7.66 eV, where ε is 0.08 + 2.8i across c and −0.08 + 2.9i along c."]}, "run_times": {"this_property": ["r²SCAN single point with independent-particle optics (8 atoms, 486 k-points, 141 bands, k·p interpolation between the k-points): 1.7 min on 4 vCPUs (AMD EPYC)."]}}